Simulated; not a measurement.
{"formula": "PbCuF5", "space_group": "P-1", "property": "magnetic ordering temperature, exchange couplings and magnons", "method": {"name": "r²SCAN+U (U = 3 eV on Cu) fit to collinear orders' energies, with a classical Monte Carlo", "program": "The DFT code and UppASD 6.0.2", "known_error": "Our tests had too few crystals with such spins to give its error."}, "notes": ["The couplings are from the energies of collinear orders, with the relaxed crystal held. 20 runs were made, in cells of up to 56 atoms. The k-meshes have 30 to 60 points.", "The Curie–Weiss temperature is much rougher than an ordering temperature, and can have the wrong sign where couplings compete.", "With a U the couplings and magnons may still be too strong. Classical spins order too low, which can hide that in the temperature.", "An element's sites are numbered as they come in the structure.", "The values leave out spin–orbit coupling.", "The remaining notes are on the crystal's structure and ground state.", "In our tests on five chlorides and bromides, the gap in r²SCAN with a U was up to 1.5 eV too narrow. We have tested no fluoride, whose gap may be several eV too narrow.", "r²SCAN+U can choose the wrong magnetic order, or give one to a crystal that really has none.", "Where Cu is beyond divalent, the gap and the moments can be false: r²SCAN with a U gave both to LaCuO₃, whose films are paramagnetic metals (Wang et al., arXiv:2504.07369, 2025).", "With a U, an order of the d orbitals can distort a crystal far more than it really does."], "caution": "Some of these results are doubtful; see the notes after them.", "structure": {"cell": {"a": 5.566, "b": 5.573, "c": 7.533, "alpha": 70.73, "beta": 70.3, "gamma": 75.13}, "sites": [["Pb", "2i", 0.4416, 0.5531, 0.252], ["Cu", "1a", 0, 0, 0], ["Cu", "1b", 0, 0, 0.5], ["F", "2i", 0.0885, 0.8955, 0.2608], ["F", "2i", 0.1449, 0.3018, 0.3594], ["F", "2i", 0.2204, 0.2438, 0.8976], ["F", "2i", 0.3336, 0.7061, 0.9513], ["F", "2i", 0.3804, 0.7293, 0.5128]], "relaxed_in": "r²SCAN+U (U = 3 eV on Cu)", "starting_structure": "a calculated one from the Alexandria database"}, "values": {"neel_temperature_K": null}, "ground_state": {"method": "r²SCAN+U", "program": "dft", "energy_above_hull_meV_per_atom": 100, "magnetic_order": "antiferromagnetic"}, "notes_on_the_results": {"notes": ["The fit is too poor for any of the figures below to be given as a value. Such a misfit comes from couplings of more than two spins, from orbitals that are filled differently in different orders, or from longer couplings than could be fitted.", "They are fitted to E = −Σ J e·e over pairs of unit vectors, so a positive J favours parallel spins. There are 7 couplings, out to 5.6 Å, which take in those of longer bonds. Of the couplings, 6 are too small to tell from none, and taken as none. The fit misses the energies by 11 meV per spin, where those energies span 40 meV per spin. The spins are Cu2 0.8 and Cu1 0.7 μB, by the orders' net moments.", "The chief couplings in meV, each with the first atom's number of such neighbours and how their spins lie: Cu2–Cu1 −4.44 (2 at 3.77 Å, opposed).", "All of one atom's couplings add up to: Cu2 +8.88, Cu1 +8.88 meV. In such a sum each counts as positive where it favours this order. In the model, parallel spins lie 8.9 meV per spin above this order, with the structure held.", "In the model this order is stable against every small turn, so no spiral, canting or other order lies lower.", "In a classical Monte Carlo (UppASD) it orders at 0.99 K, against 34 K in mean field. Its couplings of over a twentieth of the strongest join the spins only into chains. The Monte Carlo's figure then rests on what little holds the order together, and on the shape of the sample that was simulated, so it isn't given as a value. Whether and where the real crystal orders would also depend on quantum fluctuations and on the anisotropy, which is left out. The Curie–Weiss temperature is −34 K for these classical spins.", "Magnons, by UppASD's linear spin-wave theory without anisotropy: their band is 25 meV wide, and a softer mode lies below the long waves, so no speed is given for them.", "With the same couplings, quantum spins that all had one S would have mean-field and Curie–Weiss temperatures (S + 1)/S times as large as these classical ones. But the model's moments differ in size, and if the real spins do too, no such factor holds.", "The remaining notes are on the crystal's structure and ground state.", "The crystal's relaxation began in space group C2/c with 14 atoms in the primitive cell, and didn't keep that symmetry.", "The ground state's band edges weren't searched for again with spin–orbit coupling, so its gap with that may be too wide."]}, "run_times": {"this_property": ["r²SCAN+U single point, 20 runs (spin-polarised): from 27 s (28 atoms, 60 k-points) to 2.2 min (56 atoms, 36 k-points) on 16 vCPUs, summing to 22 min.", "UppASD, classical Heisenberg Monte Carlo temperature scan with the model's ground state and spin waves (4 spins and 4 couplings per cell, supercells of some thousands of spins): 25 s on 16 vCPUs (AMD EPYC).", "Together these used 6.0 vCPU-hours."]}}